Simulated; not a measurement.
{"formula": "CsNaThBr6", "space_group": "P-31c", "property": "electric field gradients and quadrupole couplings", "method": {"name": "r²SCAN+rVV10", "program": "dft", "known_error": "In our tests on 74 crystals, 83 quadrupole couplings of various elements lay typically 10% from the measured ones, and within 25% four times in five, though small ones can be far off."}, "notes": ["The gradients are for atoms at rest. Vzz is the tensor's principal value of largest size. A coupling is the size of eQVzz/h, for the isotope's tabulated quadrupole moment Q (Stone, IAEA, INDC(NDS)-0833, 2021).", "Spin–orbit coupling is left out, which can move the gradients at and beside Th. In our tests it moved some heavy elements' by next to nothing, and Bi's in Bi₂Se₃ by over half.", "We haven't compared a gradient at Th with measurement, so the known error doesn't cover it.", "The remaining notes are on the crystal's structure and ground state.", "The gap of a halide in r²SCAN+rVV10 is typically 25 to 35% too narrow, by our tests.", "With spin–orbit coupling a gap in r²SCAN+rVV10 is usually too narrow, so it needn't be nearer the real one than the gap without."], "structure": {"cell": {"a": 7.54, "c": 15.136}, "sites": [["Cs", "2b", 0, 0, 0], ["Na", "2c", "1/3", "2/3", 0.25], ["Th", "2d", "2/3", "1/3", 0.25], ["Br", "12i", 0.0089, 0.3834, 0.6397]], "relaxed_in": "r²SCAN+rVV10", "starting_structure": "a calculated one from the Alexandria database"}, "values": {"sites": {"Cs": {"Vzz_1e21_V_per_m2": -1.02, "asymmetry": 0.0, "isotope": "133Cs", "quadrupole_coupling_size_MHz": 0.084, "highest_NQR_line_MHz": 0.018}, "Na": {"Vzz_1e21_V_per_m2": -0.017, "asymmetry": 0.0, "isotope": "23Na", "quadrupole_coupling_size_MHz": 0.042, "highest_NQR_line_MHz": 0.021}, "Th": {"Vzz_1e21_V_per_m2": -4.91, "asymmetry": 0.0, "isotope": "229Th", "quadrupole_coupling_size_MHz": 369, "highest_NQR_line_MHz": 111}, "Br": {"Vzz_1e21_V_per_m2": 6.69, "asymmetry": 0.28, "Vzz_axis": "towards a neighbouring Th", "isotope": "79Br", "quadrupole_coupling_size_MHz": 49.9, "highest_NQR_line_MHz": 25.3}}}, "ground_state": {"method": "r²SCAN+rVV10", "program": "dft", "energy_above_hull_meV_per_atom": 52, "magnetic_order": "none"}, "notes_on_the_results": {"notes": ["By Löwdin's projections, Br's p orbital along the axis of Vzz holds 1.72 electrons, and the two across it 1.85 each on average. These counts move charge from anions to cations, so they compare only between sites with like neighbours, and to about 0.03 electron. In our tests an imbalance of under 0.2 electron followed the gradient poorly."]}, "run_times": {"this_property": ["r²SCAN+rVV10 single point with electric field gradients (18 atoms, 75 k-points): 17 s on 16 vCPUs (Intel Xeon).", "r²SCAN+rVV10 single point (18 atoms, 75 k-points): 23 s on 16 vCPUs (AMD EPYC).", "Together these used 11 vCPU-minutes."]}}